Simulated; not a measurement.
{"formula": "Ca2La2PdPt2", "space_group": "C2/m", "property": "electric field gradients and quadrupole couplings", "method": {"name": "r²SCAN", "program": "our DFT code", "known_error": "These runs use's own PAW data, which differ from the ground state's."}, "notes": ["The gradients are for atoms at rest. Vzz is the tensor's principal value of largest size. A coupling is the size of eQVzz/h, for the isotope's tabulated quadrupole moment Q (Stone, IAEA, INDC(NDS)-0833, 2021).", "Spin–orbit coupling is left out, which can move the gradients at and beside Pt. In our tests it moved some heavy elements' by next to nothing, and Bi's in Bi₂Se₃ by over half.", "We haven't compared a gradient at Pt with measurement, so the known error doesn't cover it."], "caution": "Some of these results are doubtful; see the notes after them.", "structure": {"cell": {"a": 14.548, "b": 3.905, "c": 7.87, "beta": 116.39}, "sites": [["Ca", "4i", 0.2183, 0, 0.287], ["La", "4i", 0.4663, 0, 0.2466], ["Pd", "2a", 0, 0, 0], ["Pt", "4i", 0.1101, 0, 0.5418]], "relaxed_in": "r²SCAN", "starting_structure": "a calculated one from the Alexandria database"}, "values": {"sites": {"Ca": {"Vzz_1e21_V_per_m2": -3.07, "asymmetry": 0.25, "isotope": "43Ca", "quadrupole_coupling_size_MHz": 3.03, "highest_NQR_line_MHz": 0.645}, "La": {"Vzz_1e21_V_per_m2": 5.14, "asymmetry": 0.34, "isotope": "139La", "quadrupole_coupling_size_MHz": 25.6, "highest_NQR_line_MHz": 5.42}, "Pd": {"Vzz_1e21_V_per_m2": -11.2, "asymmetry": 0.44, "isotope": "105Pd", "quadrupole_coupling_size_MHz": 179, "highest_NQR_line_MHz": 51.8}, "Pt": {"Vzz_1e21_V_per_m2": -14.7, "asymmetry": 0.11, "Vzz_axis": "towards a neighbouring Pt"}}}, "ground_state": {"method": "r²SCAN", "program": "our DFT code", "energy_above_hull_meV_per_atom": 82, "magnetic_order": "none"}, "notes_on_the_results": {"notes": ["By Löwdin's projections in our DFT code, Pt's d orbitals hold 9.10 electrons, and dxy + dx²−y² − (dxz + dyz)/2 − dz² is 0.00, with z along the axis of Vzz. These counts move charge from anions to cations, so they compare only between sites with like neighbours, and to about 0.03 electron. A positive imbalance makes Vzz more positive, but uneven p orbitals, which aren't counted, often outweigh it.", "The gradient at Pd and Pt is what is left of large parts that cancel. In our repeats of gradients over 0.3 × 10²¹ V/m² that passed our other checks, our DFT code's and VASP's sizes differed by over a quarter at 3 of 36 sites of Pd.", "At Ca, La and Pd, a coarser mesh of k-points may change the gradient by up to a quarter, or by 0.04 × 10²¹ V/m² where it is small."]}, "run_times": {"this_property": ["Our DFT code, r²SCAN single point with electric field gradients (7 atoms, 2,304 k-points): 1.9 min on 16 vCPUs (Intel Xeon).", "Our DFT code, r²SCAN single point with electric field gradients on a coarser k-mesh as a check (7 atoms, 1,000 k-points): 57 s on 4 vCPUs (Intel Xeon).", "Our DFT code, r²SCAN single point (7 atoms, 525 k-points): 16 s on 16 vCPUs (AMD EPYC).", "Together these used 38 vCPU-minutes."]}}